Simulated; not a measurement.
{"molecule": "GeMe2(NH2)2", "what": "The cross section and rate for the ionisation of diaminodimethylgermane by electrons, with its polarisability, in the gas", "formula": "C2H10GeN2", "ligands": {"Me": "methyl", "NH2": "amido"}, "about": "Each species is calculated as one molecule in vacuum, in its lowest form found. Molecules are chosen to fill series, and some have never been made.", "series": ["The ions of MMe2(NH2)2, in the gas", "The ions of Ge(NH2)2X2, in the gas", "The ions of GeMe2X2, in the gas", "The ions of GeMeₙ(NH2)2, in the gas", "The ions of GeMe₄₋ₙ(NH2)ₙ, in the gas", "The ions of GeMe2(NH2)ₙ, in the gas"], "method": {"structure": "The lowest form found of the neutral, a singlet, from starts that the learned potential OrbMol-v2 proposed. It was relaxed in ωB97X-D3(BJ), in PySCF.", "cross_section": "The binary-encounter-Bethe (BEB) model of Kim and Rudd (Phys. Rev. A 50, 3954), a formula with no fitted constant, on the binding and kinetic energies of Hartree–Fock orbitals from PySCF 2.15.1. Those are in def2-TZVP. The level with the largest share (99%) of the orbital that ωB97X-D3(BJ)'s ion lacks is moved to ωB97M-V's vertical ionisation energy, as is any that lies above that, and the others keep Hartree–Fock's energies, which are often too deep. The rates depend strongly on those levels, so they're rougher than the peak. It's the total over all the ions that a collision gives, but leaves out excitation followed by autoionisation. Orbitals of like energies are listed together. Atoms beyond Ne have that basis uncontracted, and SBKJC core potentials, after Huo and Kim (Chem. Phys. Lett. 319, 576). Ionisation from those cores is left out.", "on_G₀W₀'s_levels": "The same sum, on ωB97X-D3(BJ)'s orbitals in that basis, with their binding energies from PySCF's G₀W₀ (density-fitted, by analytic continuation), and with no level moved. Each estimates a band of the photoelectron spectrum, without spin–orbit coupling, though beyond about 20 eV a real band often breaks up into satellites. Levels that DFT puts deeper than 40 eV only keep DFT's energies, and are marked so. A level's make-up is Löwdin's, in the free atoms' orbitals.", "dipole_and_polarisability": "ωB97M-V without its VV10 term, in PySCF, with all electrons in x2c-TZVPPall and diffuse functions. The polarisability is the electronic part alone, from the dipole in small static fields."}, "checks_against_measurements": ["On 13 measured peak cross sections of main-group molecules (etchants, CO2 and halides of Si, Ga, Ge and Sn), BEB on Hartree–Fock's levels is off by a mean of 1.54 Å² (20.6%), and it misses the limits that were set beforehand (20% in values, 50% in their differences, and 85% of those with the right sign). Its mean signed error is -9.8%, and its largest is 3.71 Å². Its differences between related molecules are 38% off, and 10 of the 11 that are clearly not zero have the right sign. On those 13, BEB on G₀W₀'s levels is off by 22.7%, and misses the limits too. On 7 more (alcohols, oxides of nitrogen and C2H2), which are too few to judge, the two are off by 12.5% and 20.6%, or 16.1% and 19.5% with a rough value for SiMe4.", "The rates, and the cross sections away from the peak, aren't checked.", "On 240 measured photoelectron bands up to 20 eV, of 50 small closed-shell molecules with no metal (matched in order), G₀W₀ is off by a mean of 0.24 eV (1.6%) and at most 1.0 eV, which passes the limit of 3% that was set beforehand. On 58 measured first bands of closed shells, many with heavy atoms, G₀W₀ is off by a mean of 0.15 eV (1.3%) and at most 0.5 eV, which passes the limit of 3% that was set beforehand. Radicals' aren't checked.", "On 16 measured polarisabilities (of hydrides, halides, three metallocenes and OsO4), ωB97M-V is off by a mean of 0.31 Å³ (3.6%), which passes the limit of 6% that was set beforehand, as do its trends. It had no case like this one, so this counts as unchecked."], "vertical_ionisation_energy_eV": {"ωB97M-V": 8.92, "PBE0-D3(BJ)": 8.56, "r²SCAN-D4": 8.37, "B2GP-PLYP-D3(BJ)": 8.81, "CCSD(T)": 8.93}, "Hartree–Fock_orbitals_[binding_eV,kinetic_eV,electrons]": [[10.1, 43.0, 2, "moved to the ionisation energy"], [11.4, 27.7, 2], [11.6, 39.9, 2], [12.2, 31.2, 2], [14.0, 34.4, 2], [14.7, 26.3, 4], [15.2, 24.3, 2], [15.7, 27.3, 2], [17.1, 34.0, 4], [18.3, 25.0, 2], [25.1, 32.8, 2], [25.7, 31.3, 2], [29.8, 49.3, 2], [30.5, 45.2, 2], [305.0, 435.9, 4], [422.3, 601.9, 4]], "BEB_cross_section_Å²": {"10 eV": 0.154, "12 eV": 0.535, "15 eV": 1.79, "20 eV": 4.93, "30 eV": 9.55, "50 eV": 13.4, "70 eV": 14.2, "100 eV": 13.8, "200 eV": 10.9, "500 eV": 6.36, "1000 eV": 3.84}, "its_peak": {"eV": 74, "Å²": 14.2}, "BEB_rate_coefficient_for_Maxwellian_electrons_m³_per_s": {"kT = 2 eV": {"value": 3.4e-16, "with_the_methods'_highest_and_lowest_ionisation_energies": [3.4e-16, 4.3e-16]}, "kT = 3 eV": {"value": 2.7e-15, "with_the_methods'_highest_and_lowest_ionisation_energies": [2.7e-15, 3.1e-15]}, "kT = 5 eV": {"value": 1.8e-14, "with_the_methods'_highest_and_lowest_ionisation_energies": [1.8e-14, 1.9e-14]}, "kT = 10 eV": {"value": 9.6e-14, "with_the_methods'_highest_and_lowest_ionisation_energies": [9.6e-14, 9.9e-14]}}, "on_G₀W₀'s_levels": {"G₀W₀_levels_[binding_eV,kinetic_eV,electrons,make-up]": [[9.1, 44.2, 2, "98% N 2p"], [10.5, 40.7, 2, "83% N 2p"], [10.9, 28.5, 2, "66% C 2p"], [11.5, 32.4, 2, "38% C 2p, 33% N 2p"], [13.1, 35.7, 2, "45% N 2p, 22% H 1s"], [14.0, 26.9, 4, "57% C 2p, 38% H 1s"], [14.4, 24.6, 2, "57% C 2p, 34% H 1s"], [14.7, 27.1, 2, "37% C 2p, 26% N 2p"], [16.1, 34.6, 4, "62% N 2p, 32% H 1s"], [17.0, 25.3, 2, "35% N 2p, 25% Ge 4s"], [22.2, 33.7, 2, "51% C 2s, 37% H 1s"], [22.7, 32.0, 2, "48% C 2s, 35% H 1s"], [25.9, 50.2, 2, "61% N 2s, 28% H 1s"], [26.4, 44.9, 2, "57% N 2s, 26% H 1s"], [279.1, 435.5, 4, "99% C 1s", "DFT's"], [391.1, 601.4, 4, "100% N 1s", "DFT's"]], "BEB_cross_section_Å²": {"10 eV": 0.118, "12 eV": 0.729, "15 eV": 2.33, "20 eV": 5.94, "30 eV": 11.0, "50 eV": 15.0, "70 eV": 15.7, "100 eV": 15.2, "200 eV": 11.9, "500 eV": 6.89, "1000 eV": 4.15}, "its_peak": {"eV": 71, "Å²": 15.7}, "BEB_rate_coefficient_for_Maxwellian_electrons_m³_per_s": {"kT = 2 eV": 4.1e-16, "kT = 3 eV": 3.3e-15, "kT = 5 eV": 2.1e-14, "kT = 10 eV": 1.1e-13}, "agreement": "Its first level, at 9.11 eV, is 2% above ωB97M-V's vertical ionisation energy. Its peak is 11% above that on Hartree–Fock's levels, and its rate at kT = 3 eV is 22% above theirs."}, "in_ωB97M-V": {"dipole_moment_D": 1.1, "mean_polarisability_Å³": 11.1}, "atoms_in_ωB97X-D3(BJ)_Å": "Ge 0.000 0.000 0.000; C -0.146 0.620 -1.832; H -0.448 -0.208 -2.491; H 0.820 1.009 -2.188; H -0.890 1.426 -1.904; C -1.631 -0.719 0.766; H -2.420 0.047 0.771; H -1.975 -1.587 0.184; H -1.461 -1.046 1.804; N 0.447 1.481 1.018; H 1.273 1.978 0.711; H 0.530 1.308 2.011; N 1.227 -1.386 -0.013; H 1.384 -1.828 0.884; H 2.127 -1.159 -0.416", "run_times": ["ωB97X-D3(BJ) relaxations of a neutral species, with its vibrations, and its single points in four functionals and with spin–orbit coupling, and its ions at that structure, its Hartree–Fock orbitals and its dipole in small fields, in PySCF (15 atoms): 936 s on 4 vCPUs (AMD EPYC).", "ωB97X-D3(BJ) single points of a neutral and its cation, with the neutral's Hartree–Fock orbitals and G0W0 levels, in PySCF (15 atoms): 74 s on 4 vCPUs (Intel Xeon)."]}